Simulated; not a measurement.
{"material": "TaNi₂ on 3C-SiC(110)", "family": "contacts to silicon carbide", "design": {"semiconductor": "3C-SiC", "face": "(110)", "contact": "TaNi2"}, "name": "TaNi₂ on 3C-SiC(110)", "semiconductor": "3C-SiC", "semiconductor_face": "(110)", "contact": "TaNi2", "contact_structure": "relaxed from COD 1522278", "contact_space_group": "I4/mmm", "spin": "none, so any magnetic order is left out", "terminating_element": null, "segregated_element": null, "method": "Periodic cells of alternating semiconductor and contact, each with two interfaces and its own orientation of the contact, which takes the strain. The learned potential PET-MAD chose each cell's endings and arrangement. Our DFT code then relaxed all but the semiconductor's middle in r²SCAN (PAW, 480 eV). A barrier joins r²SCAN's Fermi level to the bulk's HSE06 band edges through the electrostatic potential in that middle, with spin–orbit coupling in the valence edge. It and the interface energy are means of the cell's two interfaces. The interface energy is against the bulk semiconductor and the strained contact, whose strain energy is the learned potential's, at the chemical potentials given, which are in the middle of any range that is left free, and against the pure element for any added atoms. That with no reservoir has each cell at the potentials that favour it least, of those that the two crystals allow. A relaxation has settled once its forces are under 0.12 eV/Å and the next step promises under 0.03 eV, or once they are under 0.35 eV/Å and two steps have gained under 0.03 eV.", "check_against_measurements": {"summary": "This method failed its comparison with measurements on such contacts. Against 8 published barriers of cleanly laid or reacted contacts on bare 6H-SiC, it was 0.39 eV off (root mean square), and 0.18 eV too high on average. Seven more, on oxygen-covered 3C-SiC, were 0.71 eV too low. Over all 15, the difference between two contacts was 0.51 eV off, which is worse than the 0.41 eV of predicting none, and had the right sign in only 12 of 23 pairs that differ by 0.2 eV or more. Most compounds, and interface energies, are unchecked. The calculated gaps are 0.11 to 0.14 eV under the measured ones in Hara's thesis (Kyoto University). So these values are this method's, and aren't known to be a real contact's.", "properties": {}}, "notes": ["every interface is clean and at 0 K; the search lets the outer 3 to 4 Å of each crystal mix, which for a reactive metal can take up most or all of the contact, as that may be only 11 Å thick", "the search is short and can miss the lowest arrangement, and the barriers have no image lowering or band bending", "the k-mesh is shifted to leave out the zone's centre, so states at a band's very edge aren't sampled; a negative barrier means that the Fermi level lies in the band, and its size is rough", "VASP supplied the band edges' small steps from the k-mesh to the true extrema, and the spin–orbit shift"], "electron_barrier_eV": 0.69, "hole_barrier_eV": 1.53, "hse06_band_gap_eV": 2.22, "interface_energy_J_per_m2": 2.13, "interface_energy_with_no_reservoir_J_per_m2": 2.26, "values_are": "means over the cells", "cells_without_a_result": 0, "barrier_standard_error_eV": 0.19, "barrier_standard_error_is": "from the 0.27 eV by which such a contact's cells usually scatter", "chemical_potentials_against_the_elements_eV": {"Si": -0.36, "C": -0.36, "Ta": -0.48, "Ni": -0.24}, "cells": [{"contact_face": "(101)", "contact_strains_percent": [3.2, -2.1], "area_angstrom2": 53.6, "formula": "C52Ni36Si52Ta16", "electron_barrier_eV": 0.72, "hole_barrier_eV": 1.5, "interface_energy_J_per_m2": 2.13, "rough_electron_barriers_at_the_semiconductors_upper_and_lower_faces_from_the_field_in_its_middle_eV": [0.55, 0.89], "k_mesh": [4, 4, 1], "largest_force_eV_per_angstrom": 0.079, "relaxation_settled": true, "thickest_mixed_layer_angstrom": 0.0, "contact_atoms": 52, "contact_atoms_over_3.6_angstrom_from_the_semiconductors": 28, "structure_from_the_learned_potential": {"lattice_angstrom": [[6.157, 0.0, 0.0], [0.0, 8.707, 0.0], [-3.083, 0.574, 32.496]], "species": ["Ni", "Ni", "Ni", "Ni", "Ta", "Ta", "Ta", "Ta", "Ni", "Ni", "Ni", "Ni", "Ni", "Ni", "Ni", "Ni", "C", "C", "C", "C", "Si", "Si", "Si", "Si", "Si", "Si", "Si", "Si", "C", "C", "C", "C", "Si", "C", "Si", "C", "Si", "C", "Si", "C", "Si", "C", "Si", "C", "Si", "C", "Si", "C", "Si", "C", "Si", "C", "Si", "C", "Si", "C", "Si", "C", "Si", "C", "Si", "C", "Si", "C", "Si", "C", "Si", "C", "Si", "C", "Si", "C", "Si", "C", "Si", "C", "Si", "C", "Si", "C", "Si", "C", "Si", "C", "Si", "C", "Si", "C", "Si", "C", "Si", "C", "Si", "C", "Si", "C", "Si", "Si", "Si", "Si", "C", "C", "C", "C", "C", "C", "C", "C", "Si", "Si", "Si", "Si", "Si", "Si", "Si", "Si", "C", "C", "C", "C", "Ni", "Ni", "Ni", "Ni", "Ta", "Ta", "Ta", "Ta", "Ni", "Ni", "Ni", "Ni", "Ni", "Ni", "Ni", "Ni", "Ta", "Ta", "Ta", "Ta", "Ni", "Ni", "Ni", "Ni", "Ni", "Ni", "Ni", "Ni", "Ta", "Ta", "Ta", "Ta", "Ni", "Ni", "Ni", "Ni"], "cartesian_positions_angstrom": [[3.889, 3.479, -12.444], [2.28, 7.834, -12.443], [5.358, 7.834, -12.442], [0.814, 3.48, -12.44], [5.391, 5.36, -11.481], [3.856, 1.005, -11.481], [2.314, 5.36, -11.48], [0.778, 1.006, -11.48], [0.693, 7.182, -10.481], [5.472, 2.828, -10.482], [3.77, 7.182, -10.48], [2.4, 2.829, -10.479], [0.706, 4.713, -9.656], [5.462, 0.361, -9.654], [2.384, 0.362, -9.654], [3.785, 4.715, -9.655], [0.027, 3.254, -8.471], [6.132, 7.607, -8.471], [3.053, 7.607, -8.471], [3.105, 3.255, -8.471], [1.533, 6.539, -8.438], [1.546, 2.186, -8.44], [4.625, 2.186, -8.44], [4.612, 6.54, -8.437], [6.147, 4.356, -6.947], [3.07, 4.356, -6.946], [3.088, 0.002, -6.947], [0.009, 0.002, -6.947], [1.531, 5.427, -6.912], [4.609, 5.428, -6.912], [1.548, 1.074, -6.914], [4.626, 1.075, -6.914], [4.616, 6.534, -5.383], [3.078, 3.263, -5.395], [4.62, 2.18, -5.384], [3.077, 7.618, -5.395], [1.537, 6.534, -5.384], [6.157, 3.264, -5.395], [1.541, 2.18, -5.384], [6.156, 7.618, -5.395], [0.0, 0.0, -3.848], [4.618, 5.442, -3.848], [0.0, 4.354, -3.848], [4.618, 1.088, -3.848], [3.079, 0.0, -3.848], [1.539, 5.442, -3.848], [3.079, 4.354, -3.848], [1.539, 1.088, -3.848], [1.539, 2.177, -2.309], [0.0, 7.619, -2.309], [1.539, 6.531, -2.309], [0.0, 3.265, -2.309], [4.618, 2.177, -2.309], [3.079, 7.619, -2.309], [4.618, 6.531, -2.309], [3.079, 3.265, -2.309], [3.079, 4.354, -0.77], [1.539, 1.088, -0.77], [3.079, 0.0, -0.77], [1.539, 5.442, -0.77], [6.157, 4.354, -0.77], [4.618, 1.088, -0.77], [6.157, 0.0, -0.77], [4.618, 5.442, -0.77], [4.618, 6.531, 0.77], [3.079, 3.265, 0.77], [4.618, 2.177, 0.77], [3.079, 7.619, 0.77], [1.539, 6.531, 0.77], [0.0, 3.265, 0.77], [1.539, 2.177, 0.77], [0.0, 7.619, 0.77], [0.0, 0.0, 2.309], [4.618, 5.442, 2.309], [0.0, 4.354, 2.309], [4.618, 1.088, 2.309], [3.079, 0.0, 2.309], [1.539, 5.442, 2.309], [3.079, 4.354, 2.309], [1.539, 1.088, 2.309], [1.539, 2.177, 3.848], [0.0, 7.619, 3.848], [1.539, 6.531, 3.848], [0.0, 3.265, 3.848], [4.618, 2.177, 3.848], [3.079, 7.619, 3.848], [4.618, 6.531, 3.848], [3.079, 3.265, 3.848], [3.081, 4.352, 5.396], [1.54, 1.086, 5.383], [3.076, -0.002, 5.396], [1.538, 5.439, 5.383], [0.002, 4.351, 5.396], [4.618, 1.087, 5.384], [-0.003, -0.002, 5.396], [4.617, 5.44, 5.384], [4.606, 6.528, 6.917], [1.552, 2.173, 6.917], [4.631, 2.175, 6.917], [1.527, 6.527, 6.917], [6.144, 7.615, 6.945], [0.015, 3.261, 6.946], [3.092, 3.261, 6.945], [3.065, 7.614, 6.946], [4.621, 5.426, 8.44], [1.543, 5.426, 8.439], [1.536, 1.072, 8.44], [4.615, 1.073, 8.44], [0.032, -0.011, 8.507], [3.112, -0.011, 8.507], [3.047, 4.342, 8.507], [6.125, 4.343, 8.507], [1.815, 6.54, 9.937], [4.341, 2.187, 9.938], [4.894, 6.541, 9.937], [1.262, 2.186, 9.938], [2.798, 3.281, 10.063], [5.876, 3.28, 10.062], [3.358, 7.634, 10.064], [0.28, 7.634, 10.064], [2.208, 4.739, 11.4], [5.287, 4.739, 11.4], [3.945, 0.384, 11.4], [0.866, 0.384, 11.4], [2.609, 2.284, 12.176], [5.688, 2.284, 12.176], [0.472, 6.638, 12.177], [3.55, 6.638, 12.177], [5.371, 8.508, 13.319], [2.293, 8.508, 13.32], [0.788, 4.155, 13.32], [3.866, 4.155, 13.32], [3.915, 1.642, 14.206], [0.836, 1.642, 14.205], [2.244, 5.997, 14.206], [5.324, 5.997, 14.207], [3.838, 7.821, 15.177], [5.402, 3.467, 15.177], [0.759, 7.821, 15.177], [2.323, 3.467, 15.177], [3.828, 5.32, 16.144], [5.41, 0.967, 16.146], [0.75, 5.32, 16.145], [2.33, 0.967, 16.145], [3.857, 2.835, 17.126], [5.38, 7.189, 17.127], [0.78, 2.835, 17.128], [2.302, 7.189, 17.126], [3.848, 0.336, 18.096], [5.391, 4.69, 18.096], [0.77, 0.337, 18.096], [2.313, 4.69, 18.097], [3.84, 6.54, 19.06], [5.396, 2.186, 19.059], [0.762, 6.54, 19.059], [2.321, 2.188, 19.061]]}, "structure_relaxed_in_r2scan": {"lattice_angstrom": [[6.157, 0.0, 0.0], [0.0, 8.707, 0.0], [-3.08, 0.543, 32.497]], "species": ["Ni", "Ni", "Ni", "Ni", "Ta", "Ta", "Ta", "Ta", "Ni", "Ni", "Ni", "Ni", "Ni", "Ni", "Ni", "Ni", "C", "C", "C", "C", "Si", "Si", "Si", "Si", "Si", "Si", "Si", "Si", "C", "C", "C", "C", "Si", "C", "Si", "C", "Si", "C", "Si", "C", "Si", "C", "Si", "C", "Si", "C", "Si", "C", "Si", "C", "Si", "C", "Si", "C", "Si", "C", "Si", "C", "Si", "C", "Si", "C", "Si", "C", "Si", "C", "Si", "C", "Si", "C", "Si", "C", "Si", "C", "Si", "C", "Si", "C", "Si", "C", "Si", "C", "Si", "C", "Si", "C", "Si", "C", "Si", "C", "Si", "C", "Si", "C", "Si", "C", "Si", "Si", "Si", "Si", "C", "C", "C", "C", "C", "C", "C", "C", "Si", "Si", "Si", "Si", "Si", "Si", "Si", "Si", "C", "C", "C", "C", "Ni", "Ni", "Ni", "Ni", "Ta", "Ta", "Ta", "Ta", "Ni", "Ni", "Ni", "Ni", "Ni", "Ni", "Ni", "Ni", "Ta", "Ta", "Ta", "Ta", "Ni", "Ni", "Ni", "Ni", "Ni", "Ni", "Ni", "Ni", "Ta", "Ta", "Ta", "Ta", "Ni", "Ni", "Ni", "Ni"], "cartesian_positions_angstrom": [[3.886, 3.506, -12.466], [2.278, 7.859, -12.467], [5.356, 7.859, -12.468], [0.805, 3.505, -12.469], [5.378, 5.395, -11.479], [3.862, 1.041, -11.478], [2.299, 5.395, -11.479], [0.784, 1.041, -11.48], [0.703, 7.196, -10.522], [5.46, 2.842, -10.521], [3.782, 7.197, -10.522], [2.379, 2.843, -10.521], [0.693, 4.699, -9.689], [5.468, 0.345, -9.689], [2.388, 0.345, -9.689], [3.773, 4.698, -9.69], [0.049, 3.241, -8.466], [6.11, 7.594, -8.465], [3.032, 7.594, -8.466], [3.127, 3.241, -8.466], [1.501, 6.518, -8.444], [1.58, 2.164, -8.444], [4.658, 2.164, -8.444], [4.579, 6.517, -8.444], [6.159, 4.355, -6.946], [3.08, 4.355, -6.947], [3.078, 0.001, -6.947], [-0.001, 0.001, -6.946], [1.542, 5.424, -6.901], [4.62, 5.425, -6.901], [1.538, 1.071, -6.901], [4.617, 1.071, -6.901], [4.625, 6.535, -5.383], [3.073, 3.266, -5.392], [4.612, 2.181, -5.383], [3.085, 7.619, -5.392], [1.546, 6.535, -5.384], [6.152, 3.266, -5.392], [1.533, 2.181, -5.384], [6.164, 7.619, -5.392], [0.0, 0.0, -3.848], [4.618, 5.442, -3.848], [0.0, 4.354, -3.848], [4.618, 1.088, -3.848], [3.079, 0.0, -3.848], [1.539, 5.442, -3.848], [3.079, 4.354, -3.848], [1.539, 1.088, -3.848], [1.539, 2.177, -2.309], [0.0, 7.619, -2.309], [1.539, 6.531, -2.309], [0.0, 3.265, -2.309], [4.618, 2.177, -2.309], [3.079, 7.619, -2.309], [4.618, 6.531, -2.309], [3.079, 3.265, -2.309], [3.079, 4.354, -0.77], [1.539, 1.088, -0.77], [3.079, 0.0, -0.77], [1.539, 5.442, -0.77], [6.157, 4.354, -0.77], [4.618, 1.088, -0.77], [6.157, 0.0, -0.77], [4.618, 5.442, -0.77], [4.618, 6.531, 0.77], [3.079, 3.265, 0.77], [4.618, 2.177, 0.77], [3.079, 7.619, 0.77], [1.539, 6.531, 0.77], [0.0, 3.265, 0.77], [1.539, 2.177, 0.77], [0.0, 7.619, 0.77], [0.0, 0.0, 2.309], [4.618, 5.442, 2.309], [0.0, 4.354, 2.309], [4.618, 1.088, 2.309], [3.079, 0.0, 2.309], [1.539, 5.442, 2.309], [3.079, 4.354, 2.309], [1.539, 1.088, 2.309], [1.539, 2.177, 3.848], [0.0, 7.619, 3.848], [1.539, 6.531, 3.848], [0.0, 3.265, 3.848], [4.618, 2.177, 3.848], [3.079, 7.619, 3.848], [4.618, 6.531, 3.848], [3.079, 3.265, 3.848], [3.082, 4.352, 5.393], [1.54, 1.088, 5.384], [3.076, -0.001, 5.393], [1.54, 5.442, 5.384], [0.003, 4.353, 5.392], [4.618, 1.088, 5.384], [-0.003, -0.001, 5.393], [4.618, 5.441, 5.384], [4.603, 6.529, 6.916], [1.554, 2.175, 6.916], [4.633, 2.174, 6.917], [1.524, 6.528, 6.917], [6.142, 7.618, 6.946], [0.016, 3.264, 6.946], [3.094, 3.263, 6.946], [3.062, 7.617, 6.946], [4.619, 5.435, 8.441], [1.54, 5.434, 8.442], [1.538, 1.081, 8.441], [4.616, 1.08, 8.442], [0.039, -0.013, 8.506], [3.117, -0.014, 8.506], [3.04, 4.34, 8.506], [6.118, 4.341, 8.506], [1.838, 6.537, 9.943], [4.319, 2.183, 9.943], [4.917, 6.536, 9.943], [1.241, 2.183, 9.943], [2.772, 3.298, 10.076], [5.851, 3.298, 10.076], [3.385, 7.652, 10.076], [0.307, 7.652, 10.076], [2.238, 4.774, 11.447], [5.317, 4.774, 11.448], [3.92, 0.421, 11.448], [0.841, 0.421, 11.448], [2.569, 2.292, 12.193], [5.647, 2.292, 12.194], [0.511, 6.645, 12.193], [3.589, 6.645, 12.193], [5.375, 8.493, 13.322], [2.296, 8.493, 13.322], [0.784, 4.14, 13.322], [3.862, 4.14, 13.322], [3.913, 1.62, 14.15], [0.835, 1.62, 14.151], [2.246, 5.974, 14.151], [5.324, 5.974, 14.15], [3.834, 7.793, 15.187], [5.402, 3.439, 15.187], [0.756, 7.793, 15.188], [2.324, 3.439, 15.188], [3.83, 5.317, 16.119], [5.407, 0.963, 16.119], [0.751, 5.317, 16.119], [2.33, 0.964, 16.119], [3.861, 2.845, 17.149], [5.377, 7.198, 17.148], [0.781, 2.844, 17.147], [2.298, 7.198, 17.149], [3.844, 0.352, 18.096], [5.393, 4.705, 18.096], [0.766, 0.351, 18.095], [2.314, 4.705, 18.096], [3.836, 6.545, 19.067], [5.403, 2.192, 19.068], [0.756, 6.545, 19.068], [2.322, 2.191, 19.066]]}}, {"contact_face": "(101)", "contact_strains_percent": [3.9, -2.8], "area_angstrom2": 53.6, "formula": "C54Ni40Si56Ta20", "electron_barrier_eV": 0.65, "hole_barrier_eV": 1.57, "interface_energy_J_per_m2": 2.13, "k_mesh": [6, 4, 1], "largest_force_eV_per_angstrom": 0.053, "relaxation_settled": true, "thickest_mixed_layer_angstrom": 0.0, "contact_atoms": 60, "contact_atoms_over_3.6_angstrom_from_the_semiconductors": 40, "structure_from_the_learned_potential": {"lattice_angstrom": [[-6.157, 0.0, 0.0], [-3.079, -8.707, 0.0], [2.712, 1.599, 36.114]], "species": ["Ni", "Ni", "Ni", "Ni", "Ni", "Ni", "Ni", "Ni", "Ta", "Ta", "Ta", "Ta", "Ni", "Ni", "Ni", "Si", "C", "Si", "C", "C", "Si", "Si", "Si", "C", "C", "Si", "Si", "C", "Si", "C", "Si", "C", "Si", "C", "Si", "C", "Si", "C", "Si", "C", "Si", "C", "Si", "C", "Si", "C", "Si", "C", "Si", "C", "Si", "C", "Si", "C", "Si", "C", "Si", "C", "Si", "C", "Si", "C", "Si", "C", "Si", "C", "Si", "C", "Si", "C", "Si", "C", "Si", "C", "Si", "C", "Si", "C", "Si", "C", "Si", "C", "Si", "C", "Si", "C", "Si", "C", "Si", "C", "Si", "C", "Si", "C", "Si", "C", "Si", "Si", "Si", "C", "C", "C", "Si", "C", "C", "Si", "Si", "Si", "C", "C", "C", "Si", "C", "Si", "C", "C", "Si", "Si", "Si", "C", "Si", "Si", "Si", "C", "C", "Ni", "Ni", "Ni", "Ni", "Ni", "Ta", "Ta", "Ta", "Ta", "Ni", "Ni", "Ni", "Ni", "Ni", "Ni", "Ni", "Ni", "Ta", "Ta", "Ta", "Ta", "Ni", "Ni", "Ni", "Ni", "Ni", "Ni", "Ni", "Ni", "Ta", "Ta", "Ta", "Ta", "Ni", "Ni", "Ni", "Ni", "Ni", "Ni", "Ni", "Ni", "Ta", "Ta", "Ta", "Ta"], "cartesian_positions_angstrom": [[-7.93, -7.274, -12.598], [-6.518, -2.845, -12.562], [-2.8, -0.421, -12.343], [-4.255, -4.854, -12.287], [-0.345, -0.392, -11.738], [-1.81, -4.772, -11.687], [-4.338, -2.396, -11.518], [-5.817, -6.7, -11.402], [-2.095, -2.19, -10.632], [-3.238, -6.593, -10.59], [-7.34, -8.698, -10.369], [-5.893, -4.332, -10.374], [-6.0, -1.834, -9.867], [-3.436, -4.156, -9.945], [-4.862, -8.427, -9.848], [-4.242, -2.431, -8.682], [-2.92, -1.011, -8.601], [-7.685, -6.557, -8.545], [-3.136, -5.516, -8.542], [-6.207, -5.402, -8.476], [-4.741, -6.564, -8.425], [-1.197, -1.828, -8.151], [-3.041, -4.362, -7.006], [-7.758, -7.691, -6.99], [-4.564, -3.247, -6.964], [-3.101, -0.014, -6.964], [-6.134, -4.327, -6.961], [-1.498, -3.239, -6.909], [-0.118, -0.045, -6.895], [-4.68, -7.608, -6.866], [-7.705, -6.546, -5.418], [-6.156, -1.105, -5.35], [-4.626, -6.507, -5.372], [-3.081, -1.09, -5.404], [-4.605, -2.18, -5.403], [-6.163, -5.43, -5.405], [-1.543, -2.183, -5.358], [-3.068, -5.435, -5.421], [-6.157, -4.354, -3.848], [-7.696, -7.619, -3.848], [-3.079, -4.354, -3.848], [-4.618, -7.619, -3.848], [-3.079, 0.0, -3.848], [-4.618, -3.265, -3.848], [0.0, 0.0, -3.848], [-1.539, -3.265, -3.848], [-4.618, -2.177, -2.309], [-6.157, -5.442, -2.309], [-1.539, -2.177, -2.309], [-3.079, -5.442, -2.309], [-4.618, -6.531, -2.309], [-3.079, -1.088, -2.309], [-7.696, -6.531, -2.309], [-6.157, -1.088, -2.309], [-3.079, 0.0, -0.77], [-4.618, -3.265, -0.77], [0.0, 0.0, -0.77], [-1.539, -3.265, -0.77], [-3.079, -4.354, -0.77], [-4.618, -7.619, -0.77], [-6.157, -4.354, -0.77], [-7.696, -7.619, -0.77], [-4.618, -6.531, 0.77], [-3.079, -1.088, 0.77], [-7.696, -6.531, 0.77], [-6.157, -1.088, 0.77], [-1.539, -2.177, 0.77], [-3.079, -5.442, 0.77], [-4.618, -2.177, 0.77], [-6.157, -5.442, 0.77], [-3.079, -4.354, 2.309], [-4.618, -7.619, 2.309], [-6.157, -4.354, 2.309], [-7.696, -7.619, 2.309], [0.0, 0.0, 2.309], [-1.539, -3.265, 2.309], [-3.079, 0.0, 2.309], [-4.618, -3.265, 2.309], [-1.539, -2.177, 3.848], [-3.079, -5.442, 3.848], [-4.618, -2.177, 3.848], [-6.157, -5.442, 3.848], [-7.696, -6.531, 3.848], [-6.157, -1.088, 3.848], [-4.618, -6.531, 3.848], [-3.079, -1.088, 3.848], [-0.001, -0.001, 5.388], [-1.539, -3.265, 5.395], [-3.078, -0.003, 5.392], [-4.618, -3.264, 5.395], [-6.156, -4.354, 5.392], [-7.695, -7.622, 5.382], [-3.079, -4.352, 5.383], [-4.619, -7.62, 5.392], [-7.694, -6.535, 6.918], [-3.078, -5.444, 6.913], [-4.618, -6.533, 6.935], [-4.62, -2.174, 6.94], [-1.538, -2.177, 6.942], [-6.158, -1.09, 6.926], [-3.077, -1.094, 6.935], [-6.156, -5.438, 6.937], [-3.084, -4.337, 8.43], [-7.692, -7.638, 8.445], [-4.617, -7.641, 8.479], [-6.156, -4.337, 8.477], [-3.077, -0.019, 8.478], [-6.152, -0.018, 8.47], [-4.616, -3.249, 8.496], [-1.544, -3.255, 8.498], [-3.086, -5.45, 9.917], [-7.707, -6.515, 9.952], [-6.166, -5.44, 9.991], [-4.63, -6.538, 10.011], [-6.156, -1.13, 10.009], [-3.062, -1.095, 10.06], [-4.605, -2.2, 10.087], [-1.537, -2.208, 10.097], [-3.093, -4.389, 11.42], [-7.732, -7.571, 11.443], [-6.195, -8.583, 11.514], [-6.072, -0.062, 11.554], [-6.148, -4.45, 11.601], [-4.625, -3.26, 11.656], [-1.535, -3.357, 11.647], [-4.552, -7.215, 12.198], [-2.279, -6.535, 12.913], [-0.721, -1.977, 12.883], [-4.447, -4.669, 13.18], [-2.868, -0.25, 13.628], [-4.499, -2.106, 13.706], [-1.948, -4.149, 13.798], [-6.142, -6.42, 13.965], [-3.582, -8.602, 14.133], [-6.015, -3.752, 15.013], [-3.675, -6.187, 14.891], [-7.594, -8.127, 15.158], [-1.98, -1.95, 14.985], [-3.63, -3.73, 15.66], [-5.998, -1.381, 16.093], [-7.613, -5.671, 15.98], [-5.2, -8.031, 15.89], [-1.42, -3.315, 16.958], [-3.65, -1.221, 16.757], [-2.982, -7.616, 16.994], [-5.223, -5.516, 16.786], [-3.023, -5.053, 17.932], [-5.148, -3.17, 17.72], [-1.458, -0.726, 17.966], [-6.762, -7.472, 17.742], [-4.596, -6.926, 18.927], [-6.745, -5.028, 18.688], [-3.026, -2.586, 18.936], [-5.196, -0.703, 18.658], [-6.78, -2.454, 19.722], [-3.028, -0.184, 19.806], [-8.326, -6.791, 19.727], [-4.55, -4.534, 19.832], [-2.14, -4.386, 20.609], [-4.587, -1.961, 20.864], [-3.69, -8.749, 20.573], [-6.146, -6.296, 20.875], [-3.715, -6.277, 21.559], [-6.146, -3.855, 21.853], [-2.185, -1.909, 21.606], [-7.732, -8.178, 21.84], [-6.147, -1.453, 22.694], [-5.306, -8.051, 22.575], [-7.688, -5.767, 22.742], [-3.723, -3.699, 22.625]]}, "structure_relaxed_in_r2scan": {"lattice_angstrom": [[-6.157, 0.0, 0.0], [-3.079, -8.707, 0.0], [2.771, 1.528, 36.149]], "species": ["Ni", "Ni", "Ni", "Ni", "Ni", "Ni", "Ni", "Ni", "Ta", "Ta", "Ta", "Ta", "Ni", "Ni", "Ni", "Si", "C", "Si", "C", "C", "Si", "Si", "Si", "C", "C", "Si", "Si", "C", "Si", "C", "Si", "C", "Si", "C", "Si", "C", "Si", "C", "Si", "C", "Si", "C", "Si", "C", "Si", "C", "Si", "C", "Si", "C", "Si", "C", "Si", "C", "Si", "C", "Si", "C", "Si", "C", "Si", "C", "Si", "C", "Si", "C", "Si", "C", "Si", "C", "Si", "C", "Si", "C", "Si", "C", "Si", "C", "Si", "C", "Si", "C", "Si", "C", "Si", "C", "Si", "C", "Si", "C", "Si", "C", "Si", "C", "Si", "C", "Si", "Si", "Si", "C", "C", "C", "Si", "C", "C", "Si", "Si", "Si", "C", "C", "C", "Si", "C", "Si", "C", "C", "Si", "Si", "Si", "C", "Si", "Si", "Si", "C", "C", "Ni", "Ni", "Ni", "Ni", "Ni", "Ta", "Ta", "Ta", "Ta", "Ni", "Ni", "Ni", "Ni", "Ni", "Ni", "Ni", "Ni", "Ta", "Ta", "Ta", "Ta", "Ni", "Ni", "Ni", "Ni", "Ni", "Ni", "Ni", "Ni", "Ta", "Ta", "Ta", "Ta", "Ni", "Ni", "Ni", "Ni", "Ni", "Ni", "Ni", "Ni", "Ta", "Ta", "Ta", "Ta"], "cartesian_positions_angstrom": [[-7.958, -7.218, -12.577], [-6.565, -2.768, -12.468], [-2.782, -0.431, -12.411], [-4.27, -4.836, -12.34], [-0.36, -0.313, -11.68], [-1.852, -4.722, -11.71], [-4.309, -2.397, -11.613], [-5.812, -6.69, -11.485], [-2.114, -2.13, -10.595], [-3.264, -6.554, -10.577], [-7.349, -8.662, -10.443], [-5.938, -4.41, -10.402], [-5.939, -1.93, -9.955], [-3.504, -4.126, -9.982], [-4.965, -8.343, -9.914], [-4.232, -2.418, -8.666], [-2.883, -1.023, -8.626], [-7.703, -6.556, -8.539], [-3.168, -5.491, -8.564], [-6.224, -5.402, -8.468], [-4.768, -6.568, -8.42], [-1.124, -1.845, -8.168], [-3.037, -4.362, -7.007], [-7.759, -7.7, -6.997], [-4.559, -3.239, -6.962], [-3.093, -0.026, -6.969], [-6.134, -4.328, -6.958], [-1.488, -3.232, -6.921], [-0.126, -0.049, -6.892], [-4.685, -7.606, -6.863], [-7.704, -6.551, -5.419], [-6.153, -1.104, -5.343], [-4.628, -6.508, -5.373], [-3.077, -1.091, -5.403], [-4.603, -2.176, -5.397], [-6.162, -5.43, -5.404], [-1.539, -2.186, -5.361], [-3.067, -5.436, -5.424], [-6.157, -4.354, -3.848], [-7.696, -7.619, -3.848], [-3.079, -4.354, -3.848], [-4.618, -7.619, -3.848], [-3.079, 0.0, -3.848], [-4.618, -3.265, -3.848], [0.0, 0.0, -3.848], [-1.539, -3.265, -3.848], [-4.618, -2.177, -2.309], [-6.157, -5.442, -2.309], [-1.539, -2.177, -2.309], [-3.079, -5.442, -2.309], [-4.618, -6.531, -2.309], [-3.079, -1.088, -2.309], [-7.696, -6.531, -2.309], [-6.157, -1.088, -2.309], [-3.079, 0.0, -0.77], [-4.618, -3.265, -0.77], [0.0, 0.0, -0.77], [-1.539, -3.265, -0.77], [-3.079, -4.354, -0.77], [-4.618, -7.619, -0.77], [-6.157, -4.354, -0.77], [-7.696, -7.619, -0.77], [-4.618, -6.531, 0.77], [-3.079, -1.088, 0.77], [-7.696, -6.531, 0.77], [-6.157, -1.088, 0.77], [-1.539, -2.177, 0.77], [-3.079, -5.442, 0.77], [-4.618, -2.177, 0.77], [-6.157, -5.442, 0.77], [-3.079, -4.354, 2.309], [-4.618, -7.619, 2.309], [-6.157, -4.354, 2.309], [-7.696, -7.619, 2.309], [0.0, 0.0, 2.309], [-1.539, -3.265, 2.309], [-3.079, 0.0, 2.309], [-4.618, -3.265, 2.309], [-1.539, -2.177, 3.848], [-3.079, -5.442, 3.848], [-4.618, -2.177, 3.848], [-6.157, -5.442, 3.848], [-7.696, -6.531, 3.848], [-6.157, -1.088, 3.848], [-4.618, -6.531, 3.848], [-3.079, -1.088, 3.848], [-0.001, 0.001, 5.387], [-1.54, -3.263, 5.395], [-3.079, -0.001, 5.39], [-4.618, -3.262, 5.396], [-6.157, -4.353, 5.391], [-7.696, -7.618, 5.382], [-3.08, -4.352, 5.381], [-4.62, -7.618, 5.391], [-7.695, -6.533, 6.918], [-3.079, -5.44, 6.912], [-4.619, -6.531, 6.934], [-4.622, -2.169, 6.939], [-1.54, -2.171, 6.939], [-6.16, -1.086, 6.926], [-3.08, -1.089, 6.933], [-6.158, -5.435, 6.936], [-3.085, -4.329, 8.425], [-7.693, -7.633, 8.446], [-4.616, -7.634, 8.474], [-6.166, -4.332, 8.475], [-3.075, -0.012, 8.478], [-6.155, -0.013, 8.471], [-4.62, -3.246, 8.494], [-1.549, -3.243, 8.494], [-3.086, -5.435, 9.914], [-7.718, -6.51, 9.949], [-6.179, -5.435, 9.987], [-4.638, -6.53, 10.008], [-6.159, -1.124, 10.015], [-3.07, -1.083, 10.066], [-4.606, -2.202, 10.087], [-1.543, -2.201, 10.095], [-3.078, -4.387, 11.419], [-7.763, -7.552, 11.446], [-6.22, -8.574, 11.524], [-6.065, -0.107, 11.582], [-6.138, -4.456, 11.603], [-4.606, -3.261, 11.662], [-1.512, -3.326, 11.665], [-4.546, -7.22, 12.165], [-2.282, -6.547, 12.994], [-0.71, -1.976, 13.001], [-4.448, -4.683, 13.15], [-2.887, -0.247, 13.637], [-4.5, -2.128, 13.726], [-1.955, -4.117, 13.782], [-6.157, -6.435, 13.95], [-3.618, -8.567, 14.159], [-6.017, -3.782, 15.014], [-3.725, -6.164, 14.909], [-7.621, -8.151, 15.159], [-2.05, -1.904, 15.04], [-3.659, -3.704, 15.695], [-5.982, -1.436, 16.011], [-7.622, -5.69, 15.917], [-5.251, -7.996, 15.906], [-1.43, -3.341, 16.944], [-3.695, -1.225, 16.797], [-2.996, -7.634, 16.995], [-5.259, -5.506, 16.809], [-3.011, -5.118, 17.914], [-5.189, -3.137, 17.774], [-1.455, -0.788, 17.906], [-6.79, -7.441, 17.788], [-4.581, -6.978, 18.887], [-6.762, -4.983, 18.75], [-2.988, -2.645, 18.908], [-5.221, -0.653, 18.728], [-6.786, -2.444, 19.759], [-3.0, -0.219, 19.79], [-8.33, -6.787, 19.762], [-4.527, -4.568, 19.83], [-2.139, -4.37, 20.668], [-4.538, -2.06, 20.811], [-3.704, -8.715, 20.656], [-6.093, -6.375, 20.845], [-3.694, -6.235, 21.628], [-6.092, -3.908, 21.837], [-2.183, -1.859, 21.666], [-7.652, -8.259, 21.79], [-6.073, -1.485, 22.694], [-5.279, -8.064, 22.622], [-7.616, -5.816, 22.746], [-3.683, -3.696, 22.648]]}}], "notes_on_the_results": {"notes": ["the search could add or remove atoms at the chemical potentials given, as if from a reservoir, and the interface energy includes what that gained; had the two crystals been their only source, with pure elements left over, the same cells would give 2.26 J/m², or less if those elements reacted in turn"]}, "run_times": ["structure search with the learned potential PET-MAD, 2 runs (156 to 170 atoms): 733 to 747 s each on 16 vCPUs (AMD EPYC).", "r²SCAN relaxation in our DFT code, 2 runs (156 to 170 atoms): 101 to 197 s each on 16 vCPUs (AMD EPYC).", "r²SCAN single point in our DFT code (156 atoms): 874 s on 16 vCPUs (AMD EPYC).", "r²SCAN single point in our DFT code (170 atoms): 268 s on 16 vCPUs (AMD EPYC)."]}